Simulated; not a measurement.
{"formula": "Ca2Rh5B4", "space_group": "Fmmm", "property": "surface energy and work function", "of": {"face": "(0 1 0)", "termination": "half a plane of Ca2Rh, with 2 B at 1.58 Å beneath it as cut"}, "method": {"name": "r²SCAN on a slab", "program": "dft", "known_error": "In our r²SCAN tests, work functions were 0.2 eV too low on average and up to 0.7 (37 faces of 16 crystals), and five elements' mean surface energies within 21% of measurement; compounds' are untested."}, "notes": ["The surface stress is rough: in our test on one face of a metal, it went from 0.8 to 1.9 N/m with the mesh and the thickness.", "The cut leaves half of one plane on each side, and a face that ends in a whole plane can have very different values.", "The cut breaks 26.1 Ca–Rh (3.05 to 3.22 Å), 19.6 Ca–B (2.99 to 3.16 Å), 6.5 Ca–Ca (3.64 Å), 6.5 Rh–B (2.15 Å) and 6.5 Rh–Rh (2.80 Å) bonds per nm², besides 6.5 Ca–B (3.31 Å) contacts, for the two new faces together.", "The slab is bare and stoichiometric. A learned potential (PET-OMat) chose its cut and starting positions, from which r²SCAN relaxed it. A reconstruction may have been missed, and no other thickness was tried."], "structure": {"cell": {"a": 5.471, "b": 9.772, "c": 11.2}, "sites": [["Ca", "8i", 0, 0, 0.3574], ["Rh", "4a", 0, 0, 0], ["Rh", "8e", 0.25, 0.25, 0], ["Rh", "8f", 0.25, 0.25, 0.25], ["B", "16m", 0, 0.1612, 0.1303]], "relaxed_in": "r²SCAN", "starting_structure": "a measured one from the Crystallography Open Database", "slab": {"atoms": 66, "thickness_A": 14.7, "surface_cell": {"a": 5.47, "b": 11.2, "gamma": 90.0}}}, "values": {"surface_energy_J_per_m2": 1.63, "work_function_eV": 3.15, "tensile_surface_stress_averaged_over_directions_N_per_m": 0.3, "outer_atoms_move_out_from_slab_middle_A": {"Ca": -0.15, "Rh": -0.07}}, "ground_state": {"method": "r²SCAN", "program": "dft", "energy_above_hull_meV_per_atom": 4, "magnetic_order": "none"}, "notes_on_the_results": {"notes": ["Another cut of this face gives 1.74 J/m², as the mean of its two sides."]}, "run_times": {"this_property": ["The learned potential PET-OMat, first guess at the structure, which DFT may not use (11 atoms): 7 s on 4 vCPUs (AMD EPYC).", "The learned potential PET-OMat, screening and relaxations of candidate slabs, 3 runs (at most 112 atoms): from 67 s (1 face) to 5.4 min (13 faces) on 16 vCPUs (AMD EPYC), summing to 8.0 min.", "r²SCAN relaxation in a fixed cell, 6 runs (cell with vacuum): from 19 s (22 atoms, 49 k-points, 4 steps) to 2.3 min (66 atoms, 24 k-points, 5 steps) on 16 vCPUs (AMD EPYC), summing to 7.0 min.", "r²SCAN single point, 12 runs: from 20 s (11 atoms, 1,200 k-points) to 2.8 min (66 atoms, 45 k-points, cell with vacuum) on 16 vCPUs (AMD EPYC), summing to 12 min.", "Together these used 7.3 vCPU-hours.", "These runs were for 6 cuts of its faces together."]}}